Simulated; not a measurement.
{"step": "Si3H8* → SiH3SiH2SiH2* + H*", "covered_by": "O*, 16 in the cell, or 12.9 a nm²", "face": "tetragonal WSi₂(112)", "about": "Part of a network of reactions for the thermal atomic layer deposition of WSi2 on itself. The slab was cut from the crystal at rev-vdW-DF2's lattice (a = 3.226, c = 7.858 Å), and is 8.4 Å thick, with its lowest 57% of atoms held and Si outermost. In rev-vdW-DF2 it had the lowest surface energy of 19 endings of 9 low-index faces that aren't polar, each in its smallest cell, at chemical potentials midway between those of the film's equilibria with its two neighbouring solids. In rev-vdW-DF2's tests of this slab with Cl, CO and an adatom, a finer k-mesh than the energies' moved an energy of adsorption by up to 0.005 eV (0.3%), a wider cell (where the site was the same) by 0.04 eV (2.4%), and more held layers by 0.09 eV (5.5%), where the percentages are of those energies' mean size. Its outer atoms shift off their symmetric places, in patterns that lie within 0.02 eV a cell of one another. The film is taken to be this form of the crystal, though it may grow in another, or be amorphous.", "method": "Plane-wave PAW DFT in our DFT code. rev-vdW-DF2 made the structures and vibrations, from starts that learned potentials proposed, and r²SCAN+rVV10, optB88-vdW and RPBE are single points on those structures. optB88-vdW is close kin to rev-vdW-DF2, so their agreement shows little. RPBE has no dispersion, so it binds large fragments too weakly, to the slab and to each other. A star marks what is adsorbed. Energies are electronic, with no zero-point energy unless they say so. PET-MAD ran with D3 dispersion. The slab is W24Si60, with its lowest 48 atoms held, in a cell of 1.24 nm² by 27.5 Å, with a dipole correction. Its k-mesh is 2×2 shifted for structures and 3×3 for energies, which are extrapolated from a Gaussian smearing of 0.2 eV. Each energy had a search for lower electronic states. rev-vdW-DF2's also tested for a magnet, and the other methods have spin only where it found one. In a bond or a structure the slab's atoms are marked (s) and the layer's (l), and z is from the slab's highest atom under the layer alone. Atoms count as bonded within 1.22 times the sum of their covalent radii plus 0.1 Å, and hollows of different stacking aren't told apart. Wavenumbers are with the slab held still, so by the reduced mass the stretch of a bond to one of its atoms is too low, by up to about half where that atom is much the lighter. The layer is held still too, so the stretch of a heavy atom's bond to one of its light atoms can be several times too low. The layer's copies are spectators, and whatever the equation names is added to them. Every structure has that same count, which stay whole on the slab but are arranged anew, and its energy is taken against the layer alone, as its own search arranged it, which needn't be the lowest way. What is added can squeeze the spectators into the rest of a small cell, which can cost more than on a wide face at this coverage. Only a metal atom that is added, bare or in a complex, may bond to spectators, and not if one of its ligands is their like. Any other bond to one counts as another species, and so as another step. Whether such a layer would form, or last at a process's temperature, isn't tested here. Each reactant and product is at its lowest found, in a cell of its own with the whole layer. But Si3H8* was sought by landing the free molecule, so a lower form may lie behind a barrier. A path may pass through such a form, and the values still count from the given one.", "the_layer_alone_in_rev-vdW-DF2": {"copies_by_their_bonds": {"O to 2 Si": 12, "O to 2 Si and 1 W": 3, "O to 1 Si and 1 W": 1}, "copies_under_a_slab_atom": 3, "it_rebuilds_the_face": "It moves atoms of the slab by up to about 1.7 Å."}, "search": "The learned potential PET-MAD began 18 scans and 40 guesses with the bonds half made, tried tops in 112 further arrangements of the spectators, and refined the lowest. DFT tried 3 of its lowest paths, and a lower one may exist. Moves between sites, of the spectators too, are taken to be faster than the step.", "known_errors": ["Against 15 barriers of small molecules on Ru, Rh, Ir and NiAl, derived from measurements (three are those of functionals that match molecular beams, one of them RPBE), the mean absolute error was 0.41 eV (46% of the mean size) in rev-vdW-DF2, 0.50 (55%) in r²SCAN+rVV10, 0.35 (39%) in optB88-vdW and 0.16 (18%) in RPBE. On average rev-vdW-DF2 put the 7 from the gas 0.56 eV (77%) too low, the 5 splittings on the surface 0.29 eV (31%) too low and the 3 recombinations 0.28 eV (22%) too high. In rev-vdW-DF2, 29 differences between them of over 0.2 eV (0.87 on average) were 58% off, and 86% had the right sign. So rev-vdW-DF2 missed our pass mark (0.2 eV and 25%, with differences under 50% off and 85% right in sign). RPBE met it. Trends between faces are barely tested. No measured case had a halogen, a precursor or a large ligand, or was on Mo or a silicide.", "That check is of clean faces. Among spectators only two values were checked, water's binding among O on Ru and CO's barrier to burning among O on Rh (with 0.44 of a layer, against the measured 0.5), and the mean absolute error was 0.18 eV (20% of the mean size) in rev-vdW-DF2, 0.33 (37%) in r²SCAN+rVV10, 0.18 (21%) in optB88-vdW and 0.27 (30%) in RPBE. These are too few for a pass.", "A lower arrangement may exist. A fragment that is no step's reactant has seldom had such a start.", "Of 161 random states and tops on covered faces, a search twice as long from another seed found one lower by over 0.1 eV for 29 (18%), by 1.12 eV at most, and only a higher one for 25. It found one for 1 of the 2 that had none.", "In 14 random cases with no spin in the narrower cells, VASP's r²SCAN+rVV10 gave the saddles' heights over their two ends within 0.008 eV of this program's on average (1.0% of their mean size), and 0.04 eV at worst."], "outcome": "The top is a saddle that was converged on DFT's forces, with a negative curvature along its mode. DFT relaxations from its two sides gave the structures before and after it. Those could stop at 0.05 eV/Å, so either may be a shelf and no true minimum.", "top_above_the_reactants_eV": {"covered": {"rev-vdW-DF2": 1.22, "r²SCAN+rVV10": 1.17, "optB88-vdW": 1.3, "RPBE": 1.36, "range": "0.19 eV, 15% of their mean size (0.13 eV without RPBE)"}, "clean": {"rev-vdW-DF2": 0.26, "r²SCAN+rVV10": 0.27, "optB88-vdW": 0.35, "RPBE": 0.42}}, "top_above_the_free_molecule_eV": {"covered": {"rev-vdW-DF2": 0.46, "r²SCAN+rVV10": 0.4, "optB88-vdW": 0.36, "RPBE": 1.75, "range": "1.39 eV, 187% of their mean size (0.10 eV without RPBE)", "signs": "agree"}, "clean": {"rev-vdW-DF2": -0.28, "r²SCAN+rVV10": -0.25, "optB88-vdW": -0.28, "RPBE": 0.7}}, "top_above_the_products_eV": {"covered": {"rev-vdW-DF2": 1.53, "r²SCAN+rVV10": 1.63, "optB88-vdW": 1.56, "RPBE": 1.45, "range": "0.18 eV, 12% of their mean size (0.10 eV without RPBE)"}, "clean": {"rev-vdW-DF2": 1.52, "r²SCAN+rVV10": 1.72, "optB88-vdW": 1.59, "RPBE": 1.65}}, "reaction_energy_eV": {"covered": {"rev-vdW-DF2": -0.31, "r²SCAN+rVV10": -0.45, "optB88-vdW": -0.26, "RPBE": -0.1, "range": "0.35 eV, 125% of their mean size (0.19 eV without RPBE)", "signs": "agree"}, "clean": {"rev-vdW-DF2": -1.26, "r²SCAN+rVV10": -1.45, "optB88-vdW": -1.23, "RPBE": -1.23}}, "rise_of_the_top_from_the_clean_face_eV": {"rev-vdW-DF2": 0.74, "r²SCAN+rVV10": 0.65, "optB88-vdW": 0.64, "RPBE": 1.05, "range": "0.41 eV, 53% of their mean size (0.10 eV without RPBE)", "signs": "agree"}, "rates": {"about": "By transition-state theory, at kT/h over the highest in free energy of the top and the two sides, with no tunnelling, diffusion or count of equivalent paths. Where two fragments meet, a constant is per site, and is to be multiplied by both coverages. The adsorbate's atoms vibrate harmonically on a rigid slab, with imaginary modes and those under 50 cm⁻¹ raised to that, which understates the entropy of what is loosely bound. They leave out the layer's own vibrations and the entropy of its arrangements.", "°C": [200, 300, 400], "forward": {"rev-vdW-DF2_zero_point_change_to_the_top_eV": -0.05, "rev-vdW-DF2_prefactor_over_the_top_at_300_°C_per_s": "3.5e+12", "log10_rate_constant_per_s": {"rev-vdW-DF2": [0.0, 2.2, 3.8], "r²SCAN+rVV10": [0.6, 2.7, 4.2], "optB88-vdW": [-0.7, 1.6, 3.3], "RPBE": [-1.4, 1.1, 2.8], "range": [2.0, 1.6, 1.4], "range_without_RPBE": [1.3, 1.1, 0.9]}}, "backward": {"rev-vdW-DF2_zero_point_change_to_the_top_eV": -0.03, "rev-vdW-DF2_prefactor_over_the_top_at_300_°C_per_s": "4.3e+13", "log10_rate_constant_per_s": {"rev-vdW-DF2": [-2.5, 0.4, 2.4], "r²SCAN+rVV10": [-3.5, -0.4, 1.7], "optB88-vdW": [-2.8, 0.1, 2.2], "RPBE": [-1.6, 1.1, 3.0], "range": [1.9, 1.5, 1.3], "range_without_RPBE": [1.0, 0.8, 0.7]}}, "from_the_gas": {"about": "Of an ideal gas that is trapped at every collision, and then either leaves or takes this step, on 15 sites a nm². It assumes a free way to where the path begins, which may be a ready hole in the layer, so the real chance may be orders of magnitude lower.", "collisions_per_site_and_s_at_10_Pa": [8400.0, 7600.0, 7000.0], "log10_chance_per_collision_if_the_way_in_is_free": {"rev-vdW-DF2": [-10.2, -9.2, -8.5], "r²SCAN+rVV10": [-9.5, -8.7, -8.1], "optB88-vdW": [-9.1, -8.3, -7.7], "RPBE": [-24.0, -20.6, -18.2], "range": [14.9, 12.3, 10.5], "range_without_RPBE": [1.1, 0.9, 0.8]}}}, "in_rev-vdW-DF2": {"apart": {"Si3H8*": "no bond to the slab", "H*": "H to 1 W", "SiH3SiH2SiH2*": "Si to 1 Si; H to 1 Si"}, "along_the_path": {"before": {"eV_against_the_top_on_the_structures_mesh": -1.21, "parting_Si1–H3_Å": 1.54, "bonded": "no bond to the slab"}, "top": {"eV_against_the_top_on_the_structures_mesh": 0.0, "parting_Si1–H3_Å": 2.15, "bonded": "Si to 1 Si; H to 1 Si"}, "after": {"eV_against_the_top_on_the_structures_mesh": -1.27, "parting_Si1–H3_Å": 3.39, "bonded": "Si to 1 Si; H to 1 Si and 1 W"}}, "at_the_top": {"bonds_to_the_slab_Å": {"Si1–Si(s)": [2.54], "H3–Si(s)": [1.56]}, "own_bonds_Å": {"Si1–H2": 1.49, "Si1–H4": 1.5, "Si1–Si5": 2.38, "Si5–H6": 1.56, "Si5–H7": 1.49, "Si5–Si8": 2.35, "Si8–H9": 1.49, "Si8–H10": 1.49, "Si8–H11": 1.49}, "bader_charge_e": -0.31, "bader_charges_e": {"Si1": 1.37, "Si5": 1.13, "Si8": 2.06}, "work_function_eV": {"the_layer_alone": 5.9, "with_it": 5.22}, "wavenumbers_cm-1": "1057i 30 53 75 102 124 152 163 243 360 393 435 464 488 517 566 610 658 723 833 861 884 887 904 912 1716 1777 2121 2147 2151 2163 2166 2172", "to_the_nearest_spectators_Å": ["H3–O(l) 2.17", "H10–O(l) 2.84", "Si1–O(l) 2.97"], "structure_Å": "Si1 0.00 0.00 2.05; H2 0.54 -1.08 2.92; H3 0.39 -1.07 0.23; H4 -1.50 -0.01 2.04; Si5 0.91 2.10 2.69; H6 1.08 2.95 1.40; H7 -0.01 2.91 3.54; Si8 3.09 1.87 3.57; H9 3.29 2.82 4.71; H10 4.10 2.16 2.51; H11 3.27 0.47 4.04; Si(s) 1.13 0.23 -0.21; O(l) -0.71 -2.90 0.66; O(l) 5.96 3.48 0.82; O(l) 0.08 1.53 -0.49"}}, "notes": ["The two faces' tops are bound in unlike ways, so their difference includes a change of path.", "In RPBE the reactant lies above the free molecule at this structure, so barriers and rates from that state mean little there."], "doubts": ["Some of these results are doubtful; see the notes after them."], "notes_on_the_results": {"doubts": ["Si3H8*, with the layer, moves an atom of the slab by about 1.68 Å, so it doesn't simply lie on the face as that was cut.", "On PET-MAD 12 of 112 starts of Si3H8* broke up, so it may split where it reaches the slab, as most of those starts put it in a ready hole in the layer. Its state is only the lowest that stayed whole.", "H*, with the layer, moves an atom of the slab by about 1.67 Å, so it doesn't simply lie on the face as that was cut.", "SiH3SiH2SiH2*, with the layer, moves an atom of the slab by about 1.69 Å, so it doesn't simply lie on the face as that was cut.", "The top, with the layer, moves an atom of the slab by about 1.71 Å, so it doesn't simply lie on the face as that was cut."]}, "run_times": ["a search for a fragment's layers with the learned potential PET-MAD (113 atoms): 4,256 s on 16 vCPUs (AMD EPYC).", "anneals by molecular dynamics, and relaxations with a learned potential, and not DFT (100 atoms): 118 s on one shared H100.", "relaxations with a learned potential, and not DFT (100 atoms): 2 s on one shared H100.", "rev-vdW-DF2 relaxation of a slab in our DFT code, 3 runs (100 atoms): 75 to 137 s each on 16 vCPUs (AMD EPYC).", "rev-vdW-DF2 single point on a slab in our DFT code, with a search for lower electronic states, 4 runs (100 to 111 atoms): 39 to 375 s each on 16 vCPUs (AMD EPYC, Intel Xeon).", "a search for a fragment's poses with the learned potential PET-MAD (95 atoms): 637 s on 16 vCPUs (AMD EPYC).", "a search for a step's saddles with the learned potential PET-MAD, 2 runs (95 to 111 atoms): 1,404 to 2,191 s each on 16 vCPUs (AMD EPYC).", "a search for a fragment's poses among spectators with the learned potential PET-MAD (111 atoms): 1,032 s on 16 vCPUs (AMD EPYC).", "rev-vdW-DF2 search for a saddle and its ends in our DFT code, with the learned potential PET-MAD choosing the steps (111 atoms): 1,198 s on 16 vCPUs (Intel Xeon).", "r²SCAN+rVV10 single point on a slab in our DFT code, with a search for lower electronic states, 2 runs (100 to 111 atoms): 160 to 172 s each on 16 vCPUs (AMD EPYC).", "optB88-vdW single point on a slab in our DFT code, with a search for lower electronic states, 2 runs (100 to 111 atoms): 50 to 57 s each on 16 vCPUs (AMD EPYC).", "RPBE single point on a slab in our DFT code, with a search for lower electronic states, 2 runs (100 to 111 atoms): 66 to 95 s each on 16 vCPUs (Intel Xeon).", "rev-vdW-DF2 force constants of an adsorbate by finite differences in our DFT code, 2 runs (111 atoms): 382 to 500 s each on 16 vCPUs (AMD EPYC)."]}